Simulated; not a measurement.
{"formula": "La2PdAgAs2O2", "space_group": "P-4m2", "property": "orbital make-up of the electronic states", "method": {"name": "r²SCAN, with Löwdin's projections of the states", "program": "our DFT code", "known_error": "In our tests on 61 crystals, our DFT code and VASP agreed within 0.05 eV on a centre and 1 point on a share nine times in ten, but another choice of orbitals often changes a share by 10 to 60% of itself, and typically moves a centre by 0.1 eV, or by 0.3 for an early metal's d and 0.7 for a metal's p."}, "notes": ["Our DFT code projects the states on free atoms' orbitals, made orthogonal by Löwdin's method, and our own script averages over energy, so counts and shares are approximate.", "A shell's centre is the mean energy of the middle 80% of its filled states, over all its element's atoms, and its marks are the means around their 10% and 90% points. Its count includes its share of the bonds, so a formally empty shell has one too.", "What a shell has below the lowest energy that is counted, as in the 2s bands of N, O and F, is left out, so its count can be short.", "Energies are from the Fermi level, and states are counted down to −12 eV, or −17 for As 4s. A shell may have gaps between its marks, so its centre is a mean and needn't be a level. Weight in a distant band can pull a mark far out, and the centre too.", "Densities of states are of both spins, and are converged to about 5%, except beside narrow peaks and in dips. Those at the Fermi level are averaged over about 0.1 eV, so beside a steep edge they take in its tail.", "The rest of the states lies in shells that aren't named, such as most elements' outer s, or in no orbital, as between the atoms. Most metals' empty p shells aren't projected on, so their neighbours' counts and shares take in part of that weight.", "The d shell of La is wide enough to take in part of the neighbours' states, so its weight in the filled states and at the Fermi level can be too high.", "The f shell of La is empty in the free atom, so its count is mixed in from other states, and its weight in the filled states and at the Fermi level depends much on the projection."], "structure": {"cell": {"a": 4.224, "c": 8.571}, "sites": [["La", "2g", 0, 0.5, 0.3651], ["Pd", "1a", 0, 0, 0], ["Ag", "1b", 0.5, 0.5, 0], ["As", "2g", 0, 0.5, 0.8321], ["O", "1c", 0.5, 0.5, 0.5], ["O", "1d", 0, 0, 0.5]], "relaxed_in": "r²SCAN", "starting_structure": "a calculated one from the Open Quantum Materials Database"}, "values": {"filled_shells": {"La 5d": {"electrons_per_atom": 1.4, "centre_eV": -3.94, "lower_mark_eV": -6.5, "upper_mark_eV": -1.3}, "La 4f": {"electrons_per_atom": 0.2, "centre_eV": -3.0, "lower_mark_eV": -4.4, "upper_mark_eV": -0.4}, "Pd 4d": {"electrons_per_atom": 9.2, "centre_eV": -3.34, "lower_mark_eV": -5.0, "upper_mark_eV": -1.4}, "Ag 4d": {"electrons_per_atom": 9.7, "centre_eV": -5.27, "lower_mark_eV": -6.0, "upper_mark_eV": -3.3}, "As 4s": {"electrons_per_atom": 1.7, "centre_eV": -11.23, "lower_mark_eV": -11.8, "upper_mark_eV": -6.4}, "As 4p": {"electrons_per_atom": 3.8, "centre_eV": -3.03, "lower_mark_eV": -5.8, "upper_mark_eV": -0.4}, "O 2p": {"electrons_per_atom": 4.7, "centre_eV": -3.82, "lower_mark_eV": -4.6, "upper_mark_eV": -2.9}}, "states_at_the_fermi_level_per_eV_per_atom": 0.48, "mean_states_per_eV_per_atom_in_ranges_from_the_fermi_level": {"−1.5 to 0 eV": 0.38, "−0.3 to 0 eV": 0.47, "0 to 0.3 eV": 0.49, "0 to 1.5 eV": 0.25}, "shares_at_the_fermi_level_percent": {"As 4p": 54, "Pd 4d": 18, "La 5d": 8, "Ag 4d": 6, "La 4f": 4, "O 2p": 3, "As 4s": 1, "the rest": 6}, "states_at_the_fermi_level_per_eV_per_atom_of_its_element": {"La 5d": 0.15, "La 4f": 0.069, "Pd 4d": 0.7, "Ag 4d": 0.24, "As 4s": 0.019, "As 4p": 1.05, "O 2p": 0.061}}, "ground_state": {"method": "r²SCAN", "program": "our DFT code", "energy_above_hull_meV_per_atom": 68, "magnetic_order": "none"}, "notes_on_the_results": {"notes": ["Within 1.5 eV of the Fermi level the density of states, per eV and atom and averaged over about 0.1 eV, is highest (0.56) at +0.30 eV. It stays above half of that from −1.43 to +0.58 eV. Within 1.5 eV of the Fermi level it is lowest (0.000) at the upper end of that range."]}, "run_times": {"this_property": ["Our DFT code, r²SCAN single point with density of states (8 atoms, 324 k-points, 2,048-point k-mesh for the density of states): 25 s on 16 vCPUs (AMD EPYC)."]}}